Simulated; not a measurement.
{"formula": "SrNF", "space_group": "C2/m", "property": "Bader charges", "method": {"name": "r²SCAN, with Bader's analysis of the density", "program": "our DFT code", "known_error": "In our tests on over 100 crystals, our DFT code's and VASP's mean charges of an element differed by 0.01 e in the median, and by about 0.3 e at most, in perchlorates, where our DFT code's match a calculation with all the electrons."}, "notes": ["A Bader charge is not an oxidation state: in a salt it's usually smaller, and in an alloy it also counts how the atoms share the space.", "Our own script averages the atoms' charges, and gives any maximum of the density on a bond between two like atoms of a non-metal or metalloid to those atoms.", "The remaining notes are on the crystal's structure and ground state.", "r²SCAN can choose the wrong magnetic order, or give one to a crystal that really has none."], "caution": "The crystal's structure or ground state is in some doubt; see the notes after the results.", "structure": {"cell": {"a": 7.047, "b": 3.99, "c": 6.81, "beta": 95.92}, "sites": [["Sr", "4i", 0.1463, 0, 0.2476], ["N", "4i", 0.4333, 0, 0.0546], ["F", "4i", 0.179, 0, 0.618]], "relaxed_in": "r²SCAN", "starting_structure": "a calculated one from the Alexandria database"}, "values": {"mean_charges_e": {"Sr": 1.63, "N": -0.76, "F": -0.87}, "mean_basin_volumes_Å3": {"Sr": 16.8, "N": 15.1, "F": 15.6}}, "ground_state": {"method": "r²SCAN", "program": "our DFT code", "energy_above_hull_meV_per_atom": 30, "magnetic_order": "antiferromagnetic"}, "notes_on_the_results": {"notes": ["The remaining notes are on the crystal's structure and ground state.", "Where a spin is spread over several atoms, as here, the gap in r²SCAN was typically about half of HSE06's in our tests."]}, "run_times": {"this_property": ["Our DFT code, r²SCAN single point with Bader charges (12 atoms, 192 k-points, spin-polarised): 21 s on 16 vCPUs (Intel Xeon)."]}}